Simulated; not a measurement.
{"title": "A matched pair for the selective deposition of HfO₂: HfCl₄, with SiMe₃(NMe₂) as the inhibitor, on Cu(111) and on fluorinated Al₂O₃", "precursor": "HfCl₄ [hafnium tetrachloride]", "inhibitor": "SiMe₃(NMe₂) [(dimethylamino)trimethylsilane]", "series": ["Selective deposition: HfCl₄ [hafnium tetrachloride], after SiMe₃(NMe₂) [(dimethylamino)trimethylsilane], on two surfaces. The first is bare Cu(111), and the second is each member in turn"], "method": "Plane-wave PAW DFT, on periodic slabs. Learned potentials quenched any glass and proposed the poses and paths, and r²SCAN+rVV10 refined the lowest, so it gives the structures, bond lengths and charges. The other functionals' energies are single points on those structures, with hybrids only where the slab has a gap. A lower pose or path may exist, and only a few sorts of first reaction were searched. On a layer those were up to three sorts at what is left of the surface, and one attack on the inhibitor.", "known_errors": "Such calculations failed our test of whether they predict a measured selectivity. A kinetic rule, which we fixed beforehand, turned their energies into a call of growth on one surface, on the other, or with no selectivity. It was right for 22 of 50 published cases (44%), where always saying “no selectivity” is right for 25. Of the 25 selective cases it got 6 and had 3 backwards, and it called 9 of the other 25 selective. Where all the functionals agreed it was right for 19 of 38. On 24 further cases it got 11, as does that same guess. This tests the slabs, the energies and that rule together, and says nothing of any one energy's accuracy. The simpler comparisons of rates that are given here weren't tested themselves, and neither they nor the methods' agreement should be read as a forecast of whether or where a film grows. Each surface is one small, ideal patch, which is taken to stay as it is. A rate is that of the most reactive site that was found, however scarce, so a face with few such sites can seem as reactive as one with many. Steps, grain boundaries, dirt, later reactions, the precursor's decomposition in the gas and the growth of nuclei are left out, so a ratio of first steps' rates isn't a film's selectivity. This method's transition states missed our check against measurements: r²SCAN+rVV10 put 18 of 19, mostly of small molecules on silicon and metals, lower against the gas than experiments do, and was off by 0.38 eV on average (76% of their mean size, or 3.7 decades in a rate at 250 °C), and rev-vdW-DF2 by 0.30 eV (59%). A second check judged r²SCAN+rVV10's mean errors by pass marks that we fixed beforehand. Its measurements are mostly of small molecules, and its desorptions mostly of weakly bound ones, near 200 K. The 55 free-energy barriers to desorption from metals were 22% off, mostly too high, which passes, but is no better than guessing one value for all (rev-vdW-DF2 was 30% off, mostly too low, and misses). Without Au and Ag r²SCAN+rVV10's error is 32%, which would miss. The 31 on bare oxides and graphite were 18% off, which passes (rev-vdW-DF2 was 29% off, and misses). The 20 prefactors of desorption were 1.5 decades off, mostly too high, which only just passes, but is no better than guessing one value for all. The 16 free-energy barriers to a first reaction on metals were 26% off, mostly too low, which misses (rev-vdW-DF2 was 26% off, mostly too low, and misses). The 14 free-energy barriers to a layer's decomposition on metals were 51% off, mostly too high, which misses, and is no better than guessing one value for all (rev-vdW-DF2 was 50% off, and misses). The worst was four times too high, in a perfect layer that left its fragments no free site, and 3 more layers gave no value. The 10 chances that a precursor reacts at a collision were 4.2 decades off, too high in 8, which misses, and is no better than guessing one value for all (rev-vdW-DF2 was 4.0 decades off, too high in 8, and misses). About half of those references are our estimates from the dose that saturates a face, whereas the calculation is for its best site. The 12 chances that H₂ or CH₄ reacts at a collision with a metal were 1.6 decades off, too high in 12, which passes (rev-vdW-DF2 was 1.0 decades off, too high in 10, and passes). The 43 full layers' densities were 27% off, which misses. On metals the outcome was right for 42 of 43 molecules that react on heating, and 18 of 27 that leave whole, which misses. Another 5 of its slowest cases hadn't ended. No rate was checked for a precursor of Mo, Ru or Hf, on a native oxide, or for any precursor on a layer. The fluorinated Al₂O₃ slab isn't in its lowest form. The values here count from the slab as it was prepared, unless they say otherwise.", "definitions": "Energies are electronic ones, in eV, with no zero-point term. A binding energy, a top and a reaction energy count from the surface and the molecule apart, and are negative where they lie lower. A reaction's top is its highest saddle, or what stands in for one, and its products may lie higher still. Its barrier is that top above the whole molecule's bound state, as it's given. No barrier was searched between that state and the gas or a path's start, so the desorption barrier is taken as the binding's size. A reaction's values are those of the site where its path was followed, and its product may lie lower at another. A table of the fastest reaction's rates takes each method's own fastest at each temperature. But on a layer each reaction's way in from the gas was followed too, and gives the top where it's the harder step. A star marks what is bound to the surface, and ·H a molecule or ligand that has taken up a hydrogen.", "rates": {"about": "Rates are by transition-state theory, from each named method's energies on r²SCAN+rVV10's structures, with a value for each temperature. The spread is the range of the methods' logarithms. rev-vdW-DF2 and optB88-vdW are close kin, so their agreement shows little. Gases are ideal, with their translation, rigid rotation, symmetry number and spin. Calculated vibrations are r²SCAN+rVV10's harmonic ones, of the whole molecule and of the surface's light atoms that it engages. A small imaginary one counts as real, and any under 50 cm⁻¹ is raised to that. Vibrations from the clean face are r²SCAN+rVV10's harmonic ones for the same sort of state without the inhibitor, so they leave out any entropy that crowding takes. Estimated vibrations come from a rule of ours, which turns a gas's rigid motions into soft vibrations and is fitted to calculated ones, so their prefactors are only typical ones. On 919 calculated states, most of them outside that fit, it misses the free energy's thermal part by 12% on average (about 13-fold in a rate at 280 °C), and by far more with bulky ligands, so it's shifted to match a like calculated state where there is one. Every site is taken to cover 0.2 nm², to match the calculated one, to ignore its neighbours and to trap each molecule that strikes it while it's empty. Desorption follows from that by detailed balance. “At once” marks a constant over kT/h, about 10¹³ s⁻¹, where this theory fails and no spread is given. A reaction's rate is how fast an unreacted site is converted for good, if that were its only reaction. A product can fall back until its by-product leaves, or until a further step uses it up, which is assumed to take a second. Only the time that a site spends unreacted is counted, so a rate can exceed that step's. An H atom that splits off an arriving molecule on a metal is assumed not to return. The rate includes the wait for a molecule, so it can't exceed the collisions, and methods that all reach that limit may still differ on the barrier. Tunnelling, other conformers and a weakly bound molecule's free gliding are left out, so the spread isn't the whole error. These are single steps on an ideal face, and not rates of growth.", "celsius": [150, 250, 350], "pressures_Pa": {"precursor": 10, "inhibitor": 100}}, "surfaces": {"Cu(111)": {"is": "bare Cu(111)", "work_function_eV": {"r²SCAN+rVV10": 4.93}}, "fluorinated Al₂O₃": {"is": "amorphous Al₂O₃ with 7.2 F per nm²", "note": "This is one patch of 1.1 nm² of one glass, whose sites differ from each other and from other patches'.", "slab's_band_edges_from_the_vacuum_eV": {"r²SCAN+rVV10": {"highest_filled": -8.38, "lowest_empty": -3.87}, "HSE06-D3(BJ)": {"highest_filled": -9.28, "lowest_empty": -3.71}}}}, "precursor_on_the_clean_surfaces": {"Cu(111)": {"cell": "0.88 nm², 64 atoms before the gas, 4×4 k-points and 510 eV", "whole_molecule": {"held_by": "4 bonds between its Hf and the face's Cu and 3 bonds between its Cl and the face's Cu", "shortest_distances_Å": {"its Hf to the face's Cu": 2.51, "its Cl to the face's Cu": 2.43}, "its_most_stretched_bond": "Hf–Cl, by 8%", "bader_charge_of_the_bound_molecule_e": -0.3, "binding_energy_eV": {"r²SCAN+rVV10": -1.24, "rev-vdW-DF2": -0.72, "optB88-vdW": -0.78, "spread": "0.52 eV (42%)"}, "vibrations": "calculated", "desorption": {"log10_prefactor_per_second_at_250_C": 16.5, "log10_rate_constant_per_second": {"r²SCAN+rVV10": [3.0, 5.6, 7.4], "rev-vdW-DF2": [9.2, 10.6, 11.6], "optB88-vdW": [8.5, 10.1, 11.1], "spread": [6.2, 5.0, 4.2]}}}, "fastest_reaction_by_r²SCAN+rVV10_at_250_C": {"equation": "HfCl₄ → HfCl₃* + Cl*", "doubts": ["Some of these results are doubtful; see the notes after them."], "sort": "scission of its Hf–Cl bond", "lengths_at_its_top_Å": {"Hf–Cl, parting": 2.95}, "bader_charge_of_the_gas's_atoms_at_its_end_e": -0.21, "reaction_energy_eV": {"r²SCAN+rVV10": -1.19, "rev-vdW-DF2": -0.71, "optB88-vdW": -0.77, "spread": "0.48 eV (40%)"}, "vibrations": "calculated", "log10_prefactor_per_second_at_250_C": 12.8, "notes_on_the_results": {"doubts": ["By r²SCAN+rVV10 at 250 °C its product mostly falls back, so its rate rests on the assumed further step, and would be higher if that is quicker, as when its parts move apart on the metal or one of them desorbs."]}}}, "fluorinated Al₂O₃": {"doubts": ["Some of these results are doubtful; see the notes after them."], "whole_molecule": {"held_by": "1 bond between its Hf and the face's F, 1 bond between its Hf and the face's O and 1 bond between its Cl and the face's Al", "shortest_distances_Å": {"its Hf to the face's F": 2.21, "its Hf to the face's O": 2.29, "its Cl to the face's Al": 2.8}, "its_most_stretched_bond": "Hf–Cl, by 7%", "bader_charge_of_the_bound_molecule_e": -0.04, "binding_energy_eV": {"r²SCAN+rVV10": -1.58, "rev-vdW-DF2": -1.13, "optB88-vdW": -1.41, "HSE06-D3(BJ)": -1.68, "ωB97M-V": -1.74, "spread": "0.61 eV (39%)"}, "vibrations": "calculated", "desorption": {"log10_prefactor_per_second_at_250_C": 17.9, "log10_rate_constant_per_second": {"r²SCAN+rVV10": [0.3, 3.7, 6.0], "rev-vdW-DF2": [5.7, 8.1, 9.6], "optB88-vdW": [2.4, 5.4, 7.4], "HSE06-D3(BJ)": [-0.8, 2.8, 5.2], "ωB97M-V": [-1.5, 2.2, 4.7], "spread": [7.2, 5.9, 4.9]}}}, "fastest_reaction_by_r²SCAN+rVV10_at_250_C": {"equation": "F* + HfCl₄ → Cl* + HfFCl₃", "doubts": ["Some of these results are doubtful; see the notes after them."], "sort": "a swap of its Cl for the face's F", "lengths_at_its_top_Å": {"Hf–Cl, parting": 2.86, "Hf–F, forming": 1.93, "Cl–Al, forming": 2.15}, "reaction_energy_with_the_by_product_in_the_gas_eV": {"r²SCAN+rVV10": 0.01, "rev-vdW-DF2": 0.02, "optB88-vdW": 0.01, "HSE06-D3(BJ)": -0.03, "ωB97M-V": -0.03, "spread": "0.05 eV"}, "desorption_barrier_of_the_by_product_eV": {"r²SCAN+rVV10": 1.64, "rev-vdW-DF2": 1.32, "optB88-vdW": 1.56, "HSE06-D3(BJ)": 1.64, "ωB97M-V": 1.67, "spread": "0.35 eV (21%)"}, "vibrations": "calculated", "log10_prefactor_per_second_at_250_C": 13.4, "notes_on_the_results": {"doubts": ["Another proposed path, which might be lower, came to nothing in DFT.", "A stretch of its way has no located saddle, and a higher one may lie there.", "Its saddle is very loose, or another motion's."]}}, "other_reactions": [{"equation": "HfCl₄ → HfCl₃* + Cl*", "doubts": ["Some of these results are doubtful; see the notes after them."], "r²SCAN+rVV10": {"reaction_energy_eV": -1.92}, "notes_on_the_results": {"doubts": ["At 250 °C its product mostly falls back.", "Its top has no imaginary vibration among the atoms that were moved, so it's very flat, or needs more of the face to move."]}}], "notes_on_the_results": {"doubts": ["The face has rearranged under the bound molecule, in that 1 of its Al–O bonds parted. The binding includes that, and no barrier to it was searched for."]}}}, "inhibitor_on_the_clean_surfaces": {"Cu(111)": {"cell": "0.88 nm², 64 atoms before the gas, 4×4 k-points and 510 eV", "whole_molecule": {"held_by": "no bond or hydrogen bond, going by distances", "shortest_distances_Å": {"its N to the face's Cu": 2.36}, "its_most_stretched_bond": "Si–N, by 4%", "bader_charge_of_the_bound_molecule_e": 0.0, "binding_energy_eV": {"r²SCAN+rVV10": -0.93, "rev-vdW-DF2": -0.66, "optB88-vdW": -0.81, "spread": "0.27 eV (29%)"}, "vibrations": "calculated", "desorption": {"log10_prefactor_per_second_at_250_C": 18.0, "log10_rate_constant_per_second": {"r²SCAN+rVV10": [7.8, 9.7, 11.0], "rev-vdW-DF2": [11.0, 12.4, "at once"], "optB88-vdW": [9.2, 10.9, 12.0], "spread": [3.2, 2.7, null]}}}, "fastest_reaction_by_r²SCAN+rVV10_at_250_C": {"equation": "SiMe₃(NMe₂) → C₅H₁₄NSi* + H*, by C–H scission", "doubts": ["Some of these results are doubtful; see the notes after them."], "sort": "scission of one of its C–H bonds", "lengths_at_its_top_Å": {"C–H, parting": 2.1}, "bader_charge_of_the_gas's_atoms_at_its_end_e": -0.26, "reaction_energy_eV": {"r²SCAN+rVV10": -0.37, "rev-vdW-DF2": -0.09, "optB88-vdW": -0.17, "spread": "0.28 eV (76%)"}, "vibrations": "calculated", "log10_prefactor_per_second_at_250_C": 13.2, "notes_on_the_results": {"doubts": ["By r²SCAN+rVV10 at 250 °C its H could return within a second, so its rate holds only if that H is carried off."]}}, "other_reactions": [{"equation": "SiMe₃(NMe₂) → SiMe₃* + NMe₂*", "r²SCAN+rVV10": {"reaction_energy_eV": -0.45}}]}, "fluorinated Al₂O₃": {"whole_molecule": {"held_by": "1 bond between its N and the face's Al", "shortest_distances_Å": {"its N to the face's Al": 2.02}, "its_most_stretched_bond": "Si–N, by 7%", "bader_charge_of_the_bound_molecule_e": 0.07, "binding_energy_eV": {"r²SCAN+rVV10": -1.91, "rev-vdW-DF2": -1.76, "optB88-vdW": -2.03, "HSE06-D3(BJ)": -1.92, "ωB97M-V": -2.0, "spread": "0.27 eV (14%)"}, "vibrations": "calculated", "desorption": {"log10_prefactor_per_second_at_250_C": 19.8, "log10_rate_constant_per_second": {"r²SCAN+rVV10": [-1.0, 3.0, 5.7], "rev-vdW-DF2": [0.7, 4.4, 6.8], "optB88-vdW": [-2.5, 1.8, 4.7], "HSE06-D3(BJ)": [-1.1, 2.9, 5.6], "ωB97M-V": [-2.1, 2.1, 4.9], "spread": [3.2, 2.6, 2.1]}}}, "fastest_reaction_by_r²SCAN+rVV10_at_250_C": {"equation": "F* + SiMe₃(NMe₂) → NMe₂* + SiMe₃F", "sort": "a swap of its NMe₂ for the face's F", "lengths_at_its_top_Å": {"Si–N, parting": 2.51, "Si–F, forming": 1.86, "N–Al, forming": 1.85}, "reaction_energy_with_the_by_product_in_the_gas_eV": {"r²SCAN+rVV10": 0.61, "rev-vdW-DF2": 0.54, "optB88-vdW": 0.5, "HSE06-D3(BJ)": 0.57, "ωB97M-V": 0.59, "spread": "0.11 eV (18%)"}, "desorption_barrier_of_the_by_product_eV": {"r²SCAN+rVV10": 0.98, "rev-vdW-DF2": 0.84, "optB88-vdW": 1.08, "HSE06-D3(BJ)": 1.02, "ωB97M-V": 1.02, "spread": "0.24 eV (24%)"}, "vibrations": "calculated", "log10_prefactor_per_second_at_250_C": 13.3}, "other_reactions": [{"equation": "SiMe₃(NMe₂) → SiMe₃* + NMe₂*", "doubts": ["Some of these results are doubtful; see the notes after them."], "r²SCAN+rVV10": {"reaction_energy_eV": -0.9}, "notes_on_the_results": {"doubts": ["At 250 °C its product mostly falls back.", "Its product is a neutral SiC₃H₉F with no bond to the face, which could desorb. That wasn't calculated, so its rate isn't that of anything's staying, and leaves out any escape before that product falls back."]}}]}}, "inhibitor_layers": {"Cu(111)": {"form": "a layer of SiC₅H₁₄N from SiMe₃(NMe₂), held by C–Cu bonds (SiMe₃(NMe₂) → SiC₅H₁₄N* + ½ H₂)", "height_Å": 6.2, "bonds_to_the_face": {"C–Cu": {"for_each_molecule": 1.5, "mean_Å": 2.17}, "N–Cu": {"for_each_molecule": 0.2, "mean_Å": 2.19}}, "share_of_the_face_hidden_from_above": 0.98, "widest_opening_from_above_Å": 0.5, "widest_opening_with_one_missing_Å": 5.2, "energy_of_adding_the_first_eV": {"r²SCAN+rVV10": -0.1, "rev-vdW-DF2": 0.21, "optB88-vdW": 0.15, "spread": "0.31 eV (310%)"}, "notes_on_the_results": {"doubts": ["By r²SCAN+rVV10 this form wouldn't be taken up in 100 s at 100 Pa and then stay for a second, between 100 and 300 °C, so the layer may not form.", "At 200 °C, with the inhibitor at 100 Pa and what it gives off at 0.1 Pa, this layer's free energy is about 2.2 eV a cell above that of the clean face, by r²SCAN+rVV10 and a lone molecule's thermal terms. So it would fill only with more of the inhibitor, or less of that gas."]}}, "fluorinated Al₂O₃": {"form": "a layer of whole SiMe₃(NMe₂) molecules (SiMe₃(NMe₂) → SiMe₃(NMe₂)*)", "doubts": ["Some of these results are doubtful; see the notes after them."], "molecules_in_the_cell": 1, "molecules_per_nm2": 0.9, "height_Å": 4.0, "bonds_to_the_face": {"N–Al": {"for_each_molecule": 1.0, "mean_Å": 2.02}}, "share_of_the_face_hidden_from_above": 0.39, "widest_opening_from_above_Å": 6.6, "energy_of_adding_the_first_eV": {"r²SCAN+rVV10": -1.9, "rev-vdW-DF2": -1.76, "optB88-vdW": -2.03, "HSE06-D3(BJ)": -1.92, "ωB97M-V": -2.0, "spread": "0.27 eV (14%)"}, "notes_on_the_results": {"doubts": ["The layer that we call full hides 39% of the face, not counting the face's own groups, and has an opening 6.6 Å wide. One more molecule can be added, and only our criterion on its energy stops the layer there."]}}}, "precursor_on_a_full_layer": {"Cu(111)": "It wasn't calculated, since this layer isn't shown to stay at any of these temperatures, by any of the methods.", "fluorinated Al₂O₃": {"note": "These take the layer as given, though r²SCAN+rVV10 doesn't show it to stay at 250 or 350 °C.", "doubts": ["Some of these results are doubtful; see the notes after them."], "whole_molecule": {"held_by": "bonding of its Hf to the face's F", "shortest_distances_Å": {"its Hf to the face's F": 2.26}, "height_of_its_Hf_above_the_undisturbed_layer's_highest_heavy_atom_Å": -1.3, "bader_charge_of_the_bound_molecule_e": -0.05, "binding_energy_eV": {"r²SCAN+rVV10": -1.43, "rev-vdW-DF2": -1.14, "optB88-vdW": -1.41, "HSE06-D3(BJ)": -1.5, "ωB97M-V": -1.54, "spread": "0.40 eV (28%)"}, "vibrations": "estimated", "desorption": {"log10_prefactor_per_second_at_250_C": 17.6, "log10_rate_constant_per_second": {"r²SCAN+rVV10": [1.3, 4.5, 6.6], "rev-vdW-DF2": [4.8, 7.2, 8.9], "optB88-vdW": [1.5, 4.6, 6.7], "HSE06-D3(BJ)": [0.5, 3.8, 6.0], "ωB97M-V": [0.0, 3.4, 5.7], "spread": [4.8, 3.8, 3.2]}}}, "other_reactions": [{"equation": "[C₅H₁₅NSi]* + HfCl₄ → [C₅H₁₅NSi]·HfCl₄, where the inhibitor's group is in square brackets", "r²SCAN+rVV10": {"reaction_energy_with_the_by_product_in_the_gas_eV": 1.09}}], "notes_on_the_results": {"doubts": ["Other bonds changed too, or an inhibitor was pushed up, and the energies include that."]}}}, "precursor_on_a_layer_with_one_molecule_missing": {"Cu(111)": "It wasn't calculated, since this layer isn't shown to stay at any of these temperatures, by any of the methods.", "fluorinated Al₂O₃": "The cell holds one molecule, so this is the clean surface."}, "comparison": {"about": "These are calculated steps on ideal slabs, and no forecast of whether or where a film grows, even where the methods agree. A rule that we built on such steps called 22 of 50 published cases of selective deposition rightly (44%), where always saying “no selectivity” gets 25. What follows comes from the same states as the rates above. The precursor's uptake is how often an empty site gains it for at least a second. Where the bound molecule stays that long, every collision is assumed to count, less any that a calculated saddle before that state turns back. Otherwise it's the collisions times the chance of its likeliest reaction that leaves its central atom there. It has a range where a product can fall back or carry that atom off, or where the whole molecule, if it ignored its neighbours, would fill most sites but leaves within a second, as the further step that uses that state up takes a second or no time. Where r²SCAN+rVV10 has a by-product leave within that second, its calculated exit is the further step, and gives no range. By our own criterion the inhibitor stays where a lone molecule takes the layer's form within 100 s at 100 Pa, and then can't return to the gas within a second. A form that loses an H to a metal, or an acidic one to a bare metallic nitride's N or a metal's adsorbed O (whose hop to the metal is assumed), stays instead unless it's over 0.2 eV uphill in free energy, with that H adsorbed or gone as H₂ at 0.1 Pa, and always where we lack the H's energy. The layer is then taken to be complete, unless heat removes one of its molecules, or takes one over the top of a scission on a metal (other than a β hydrogen's), within a second, which may only thin it, and the precursor then has no rate. Nor has it where a form that wouldn't last crosses such a top, or loses one of two fragments other than H, sooner than it returns to the gas. Otherwise, where no form stays the surface is taken to be clean, though a few molecules may still break there, and where only another form does, whose layer wasn't calculated, the precursor has no rate. A layer is full by our own cut-off on what a further molecule gains, and a missing molecule's site is as it was before the inhibitor came. Further bonds, cross-links and reactions of a molecule's leftover ligands are left out, and only a few sorts of loss were searched. A form that has given off a by-product is assumed not to return, though on a hydroxylated oxide it might, by taking a neighbouring OH's proton.", "the_inhibitor's_fate": {"Cu(111)": {"r²SCAN+rVV10": ["doesn't stay", "doesn't stay", "doesn't stay"], "rev-vdW-DF2": ["doesn't stay", "doesn't stay", "doesn't stay"], "optB88-vdW": ["doesn't stay", "doesn't stay", "doesn't stay"]}, "fluorinated Al₂O₃": {"r²SCAN+rVV10": ["stays", "reacts too slowly to stay", "reacts too slowly to stay"], "rev-vdW-DF2": ["reacts too slowly to stay", "reacts too slowly to stay", "reacts too slowly to stay"], "optB88-vdW": ["stays", "reacts too slowly to stay", "stays in another form"], "HSE06-D3(BJ)": ["stays", "reacts too slowly to stay", "reacts too slowly to stay"], "ωB97M-V": ["stays", "reacts too slowly to stay", "reacts too slowly to stay"]}}, "log10_of_the_precursor's_uptake_on_Cu(111)_over_that_on_fluorinated Al₂O₃": {"without the inhibitor": {"r²SCAN+rVV10": ["-3.0 to 0.0", "-4.8 to 0.7", "-7.2 to 3.4"], "rev-vdW-DF2": ["-8.8 to 2.1", "-10.2 to 5.1", "-11.1 to 7.1"], "optB88-vdW": ["-8.0 to 0.1", "-9.6 to 2.8", "-10.6 to 5.2"], "spread": [5.8, 5.4, 3.9]}}, "at_250_C": {"the inhibitor": "By r²SCAN+rVV10, on Cu(111) the inhibitor doesn't stay, and on fluorinated Al₂O₃ it reacts too slowly to stay. On fluorinated Al₂O₃ the inhibitor would react in about 10^4.7 s, so a longer dose or a slightly lower barrier would leave some of it.", "without the inhibitor": "By r²SCAN+rVV10, on Cu(111) the precursor is taken up by reacting (HfCl₄ → HfCl₃* + Cl*), at about 10^-1 s⁻¹, or at about 10^4 s⁻¹ if that product, which can fall back, is used up at once. On fluorinated Al₂O₃ the precursor is taken up by reacting (HfCl₄ → HfCl₃* + Cl*), at about 10^3 s⁻¹. On fluorinated Al₂O₃ the precursor also reacts and leaves again (F* + HfCl₄ → Cl* + HfFCl₃), at about 10^4 s⁻¹, which doesn't deposit its central atom but changes the face. Its calculated uptake is left undecided between the two by all 3 methods."}}, "run_times": {"about": "Measured hours of all the calculations that this pair draws on, most of which other records share. A card is a GPU.", "programs": ["dft", "dft", "PET-MAD-S 1.6.0", "dft-python", "simple-dftd3 1.7"], "r²SCAN+rVV10": {"core_hours": 607.91}, "rev-vdW-DF2": {"core_hours": 50.29}, "optB88-vdW": {"core_hours": 55.42}, "HSE06-D3(BJ)": {"core_hours": 43.07, "card_hours": 0.01}, "ωB97M-V": {"core_hours": 183.85, "card_hours": 0.01}, "searches, and other runs": {"core_hours": 293.73, "card_hours": 0.2}}}